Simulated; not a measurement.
{"formula": "CoNi2Cu", "space_group": "Pmmm", "property": "plasma frequency and Fermi velocity", "method": {"name": "r²SCAN", "program": "The DFT code and BoltzTraP2 26.3.1", "known_error": "In our tests on 28 metals, its plasma frequencies missed the measured ones by 13% in the median and were mostly too high, most of all in the magnets Fe and FeSn, at 1.7 and 2.6 times the measured."}, "notes": ["BoltzTraP2 interpolated the bands from 747 irreducible k-points. The sums over the Fermi surface are at 300 K, without spin–orbit coupling. The plasma frequency is Drude's, unscreened. All electrons are taken to have one mean free path λ, which isn't calculated. Correlations that make electrons heavier are left out.", "These are the figures of the magnetic order that is given, and can change much with that order.", "The remaining notes are on the crystal's structure and ground state.", "r²SCAN puts the magnetic metals Cr, Fe and Co too low in energy beside many of their compounds, so one that has been made can seem unstable, most of all where that element is among its competing phases.", "r²SCAN can give a metal moments that are too large, or that the real one lacks, and can choose the wrong order."], "caution": "The crystal's structure or ground state is in some doubt; see the notes after the results.", "values": {"plasma_frequency_eV": 6.67, "rms_fermi_velocity_1e5_m_per_s": 5.12, "resistivity_times_mean_free_path_1e-16_ohm_m2": 7.13, "lowest_plasma_frequency_eV": 6.34, "highest_plasma_frequency_eV": 7.02, "resistivity_times_mean_free_path_along_best_axis_1e-16_ohm_m2": 5.96, "resistivity_times_mean_free_path_along_worst_axis_1e-16_ohm_m2": 8.08, "spin_polarisation_of_current_percent": 53}, "structure": {"cell": {"a": 2.482, "b": 3.48, "c": 5.001}, "sites": [["Co", "1a", 0, 0, 0], ["Ni", "2t", 0.5, 0.5, 0.2449], ["Cu", "1c", 0, 0, 0.5]], "relaxed_in": "r²SCAN", "starting_structure": "a calculated one from the Alexandria database"}, "ground_state": {"method": "r²SCAN", "program": "dft", "energy_above_hull_meV_per_atom": 55, "magnetic_order": "ferromagnetic"}, "notes_on_the_results": {"notes": ["The plasma frequency is 7.02 eV along a, 6.63 along b and 6.34 along c, with a root mean square of 6.67.", "The resistivity times λ is 5.96 × 10⁻¹⁶ Ω m² along a, 7.73 along b and 8.08 along c, with a harmonic mean of 7.13.", "The mean plasma frequency is 5.83 eV for the majority spin and 3.25 eV for the minority spin, which add in squares. In these sums the two spins have 0.15 and 0.55 states per eV and atom, with root-mean-square velocities of 9.80 and 2.80 × 10⁵ m/s. With one relaxation time, the current's spin polarisation is 53%, in favour of the majority spin.", "The remaining notes are on the crystal's structure and ground state.", "Another structure of this formula, one from Alexandria in space group R-3m, lies 17 meV per atom below the crystal."]}, "run_times": {"this_property": ["r²SCAN single point with band energies, 3 runs (4 atoms, 4,788 k-points, spin-polarised): from 33 s (bands at 288 k-points) to 39 s (bands at 747 k-points) on 16 vCPUs (Intel Xeon), summing to 1.8 min.", "BoltzTraP2, band interpolation and Boltzmann transport, 2 runs (4 atoms, 11 bands): 16 s (288 irreducible k-points) and 17 s (747 irreducible k-points) on 4 vCPUs (AMD EPYC).", "Together these used 31 vCPU-minutes."]}}